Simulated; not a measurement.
{"formula": "CaSn(H2PO2)6", "space_group": "R-3", "property": "relaxed structure and formation energy", "method": {"name": "r²SCAN+rVV10", "program": "dft", "known_error": "On molecular and organic crystals with hydrogen in our tests, none with a Hubbard U, it put 14 formation energies 0.1 eV per atom below their measured enthalpies, and made volumes 5% too small, on average. Its competing phases and elements may have used any of our builds. Put on one zero, their energies agreed within 0.13 meV per atom in nine of ten, but about one magnetic run in fifty ended in another state."}, "notes": ["The values with spin–orbit coupling rest on a further run, with no atom moved. All the others leave it out.", "The hull is built from a list of measured and predicted phases of these elements, in the same method. Most of those were relaxed by a learned potential and then loosely by DFT, which in a few left the potential's cell as it was.", "The formation energy leaves out zero-point energy, which matters with so much hydrogen.", "A label such as H1 counts that element's sites, in the structure's order.", "Our list of phases has no other structure of this formula, so none was compared.", "The gap in r²SCAN+rVV10 is typically 20 to 30% too narrow, by our tests."], "structure": {"cell": {"a": 11.644, "c": 9.729}, "sites": [["Ca", "3a", 0, 0, 0], ["Sn", "3b", 0, 0, 0.5], ["H", "18f", 0.0071, 0.3636, 0.9445], ["H", "18f", 0.0375, 0.5123, 0.3157], ["P", "18f", 0.0332, 0.8121, 0.7174], ["O", "18f", 0.0496, 0.8691, 0.8585], ["O", "18f", 0.0581, 0.1654, 0.3819]], "relaxed_in": "r²SCAN+rVV10", "before_relaxation": {"source": "a measured one from the Crystallography Open Database", "space_group": "R-3", "cell": {"a": 11.862, "c": 9.867}, "sites": [["Ca", "3a", 0, 0, 0], ["Sn", "3b", 0, 0, 0.5], ["H", "18f", 0.011, 0.374, 0.9545], ["H", "18f", 0.0547, 0.5155, 0.3324], ["P", "18f", 0.0267, 0.8121, 0.721], ["O", "18f", 0.0272, 0.8566, 0.8608], ["O", "18f", 0.0518, 0.1599, 0.3845]]}}, "values": {"formation_energy_eV_per_atom": -1.355, "energy_above_hull_meV_per_atom": 63, "cohesive_energy_eV_per_atom": 4.14, "band_gap_eV": 5.01, "gap_is_direct": false, "least_direct_gap_eV": 5.15, "density_g_per_cm3": 2.39, "volume_Å3_per_atom": 11.9, "magnetic_order": "none", "formation_energy_with_spin_orbit_eV_per_atom": -1.355, "band_gap_with_spin_orbit_eV": 5.02, "least_direct_gap_with_spin_orbit_eV": 5.16, "dimensions_of_bonding": 1, "is_polar": false, "nearest_neighbours_Å": {"H–P": 1.4, "P–O": 1.49, "Sn–O": 2.05, "Ca–O": 2.33}, "neighbours": {"Ca": "6 O at 2.33 Å [CaO₆ octahedron]", "Sn": "6 O at 2.05 Å [SnO₆ octahedron]", "H1 and H2": "1 P at 1.40 Å", "P": "2 H at 1.40 Å and 2 O at 1.49 and 1.55 Å (O–P–O 116°)", "O1": "1 P at 1.49 Å and 1 Ca at 2.33 Å", "O2": "1 P at 1.55 Å and 1 Sn at 2.05 Å (P–O–Sn 125°)"}, "lowest_mixture_of_other_formulas": [{"formula": "CaH4P2O8", "space_group": "P-1", "share_of_atoms": 0.469, "formation_energy_eV_per_atom": -2.12, "structure_is_from": "the Materials Project"}, {"formula": "PH3", "space_group": "Pnma", "share_of_atoms": 0.29, "formation_energy_eV_per_atom": -0.027, "structure_is_from": "our own calculations"}, {"formula": "SnHPO4", "space_group": "P2_1/c", "share_of_atoms": 0.219, "formation_energy_eV_per_atom": -1.905, "structure_is_from": "the Materials Project"}, {"formula": "P15H", "space_group": "P-1", "share_of_atoms": 0.023, "formation_energy_eV_per_atom": -0.005, "structure_is_by_analogy": true}], "energy_above_that_mixture_meV_per_atom": 63}, "measured": ["Measured at 100 K: a = 11.862 Å and c = 9.867 Å (Gieschen and Reuter, Acta Crystallographica E, 2013; COD 2238327). The relaxed volume is 5.0% smaller. In the measured cell, the relaxed fractional coordinates put every atom within 0.25 Å of its measured place.", "Measured: volume 12.52 Å³/atom (100 K, diffraction)."], "notes_on_the_results": {"notes": ["DFT reaches this structure both by itself and after a learned potential has taken the relaxation's first steps. No distortion of lower symmetry was looked for, except any that an order of spins or orbitals brings, so the crystal may be unstable against one.", "Through its 6 O, Ca shares corners with 6 P. Through its 6 O, Sn shares corners with 6 P. Through its 2 H and 2 O, P shares corners with 1 Ca and 1 Sn.", "The strongest bonds, judged by their lengths, form chains, and the shortest contact between those is H–H at 2.12 Å. Between atoms other than H it is P–O at 3.13 Å.", "The formation energy is relative to fcc Ca, grey Sn, H₂ molecules, black P (measured enthalpies usually start from red P or else from white P, which lies higher) and O₂ molecules.", "The relaxed crystal is itself among the listed phases, one from the Materials Project, and the Materials Project or the COD lists a sample in its space group.", "No moments survive from a start with parallel spins.", "The band gap is indirect, from the zone-boundary point k = (0, 1, 0.5) to a point near k = (0, 0, 0.8). The least direct gap lies at a point near k = (0, 0, 0.94). Here k is in the reciprocal axes of the conventional cell."]}, "run_times": {"relaxation_and_ground_state": ["The learned potential PET-MAD, first guess at the structure, which DFT may not use (32 atoms): 17 s on 4 vCPUs (AMD EPYC).", "r²SCAN+rVV10 single point, 2 runs (32 atoms, 3×3×3 k-mesh, spin-polarised): 7 to 9 s each on 16 vCPUs (AMD EPYC).", "r²SCAN+rVV10 single point (32 atoms, 3×3×3 k-mesh): 13 s on 4 vCPUs (AMD EPYC).", "r²SCAN+rVV10 relaxation, 4 runs (32 atoms): from 10 s (100 k-points, 2 steps) to 18 s (3×3×3 k-mesh, 10 steps) on 16 vCPUs (AMD EPYC), summing to 51 s.", "r²SCAN+rVV10 single point with band energies, 2 runs (32 atoms, 3×3×3 k-mesh): 8 s (bands at 17 k-points) and 9 s (bands at 33 k-points) on 16 vCPUs (AMD EPYC).", "r²SCAN+rVV10+SOC single point with band energies (32 atoms, 3×3×3 k-mesh, bands at 10 k-points): 14 s on 16 vCPUs (AMD EPYC).", "Together these used 28 vCPU-minutes."]}}